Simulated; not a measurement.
{"property": "core-level binding energies and their shifts (XPS)", "surface": "hydroxylated anatase TiO₂(001), with 4.7 terminal OH per nm²", "species": "What this step leaves on the surface.", "step": "First ligand exchange, on hydroxylated anatase TiO₂(001), with 4.7 terminal OH per nm²: TiCl₄ binds at O–H and loses Cl as HCl", "equation": "O–H* + TiCl₄ → O–TiCl₃* + HCl", "notation": "A star marks what is bound to the surface.", "molecules": ["TiCl₄, titanium tetrachloride", "HCl, hydrogen chloride"], "structure_from": "r²SCAN+rVV10 in our DFT code relaxed it, after a search with a learned potential. In that functional the step's energy is -0.54 eV, where a negative one is downhill. That doesn't show that the step occurs, and the product may have lower forms.", "series": ["Core levels after a step on several surfaces: TiCl₄ binds at X–H and loses Cl as HCl, changing the surface", "Core levels after a step on hydroxylated anatase TiO₂(001), with 4.7 terminal OH per nm²: MCl₄ binds at O–H and loses Cl as HCl, changing the central atom M", "Core levels after a step on hydroxylated anatase TiO₂(001), with 4.7 terminal OH per nm²: TiL₄ binds at O–H and loses L as HL, changing the ligand L", "Core levels after a step on hydroxylated anatase TiO₂(001), with 4.7 terminal OH per nm²: a precursor of Ti binds at O–H and loses Cl as HCl, changing the rest of the precursor", "Core levels after a step on hydroxylated anatase TiO₂(001), with 4.7 terminal OH per nm²: TiCl₄ loses one Cl after another, the first as it arrives from the gas, changing the number of ligands already lost"], "slab": "The slab was cut from the bulk crystal, with 4 trilayers, of which the lowest 2 are held. Split water has opened every third row of its Ti–O–Ti bridges, at places that were sought with the learned potential PET-MAD and ranked in r²SCAN+rVV10. Its back has the same ending, which is held too. Here its cell has 78 O, 37 Ti, 11 H and 3 Cl in all, on 1.28 nm², which makes 0.78 of the added species per nm². The spacing of the opened rows is this cell's, and the slab leaves out the real clean face's reconstruction. One OH in six gives no hydrogen bond.", "definition": "A binding energy is the energy that takes one electron out of that atom's core shell, with the other electrons relaxed and the nuclei held, as in the main line of an X-ray photoelectron spectrum (XPS). It counts from the clean face's vacuum level, with the substrate's own lines held where they are on the clean face, as spectra are aligned in practice. A measured spectrum counts from the sample's Fermi level, and so lies several eV lower, so it's the distances between the lines here, the substrate's included, that compare with one. A shift is this line less the other, so that a positive one is a higher binding energy. Its initial-state part is the change in the depth of the shell's Kohn–Sham level without a hole, and its final-state part is the rest, which is negative where the hole is better screened. Satellites, multiplets and vibrations are left out.", "method": "Plane-wave PAW DFT in VASP 6.6.1, in r²SCAN, HSE06 and PBEsol, all on that one structure, with a cutoff of 450 eV, real-space projectors, Gaussian smearing of 0.05 eV, a shifted 2×2 mesh, and the Coulomb kernel cut off across the vacuum. The PAW files are O, Ti_sv, H and Cl_GW. Each energy is the difference of two self-consistent total energies, with and without the hole (ΔSCF). The hole is spherical and has no spin, and the rest of the core is frozen. The runs have no spin. The electron leaves the slab. Our own classical correction turns the thin slab, with a hole in every cell, into a thick solid with one hole. It treats the hole as a charge in a layered dielectric (after Komsa and Pasquarello, Phys. Rev. Lett. 110, 095505, 2013), whose permittivity is the slab's own answer to a field in r²SCAN. With a hole the bands' fillings are held, with few or no empty bands, so VASP's warnings of too few bands and of their order are expected. The energy is minimised until a step gains under 3 meV, or for at most 16 steps (twice, if those still gain over 30), in PBEsol from the ground state's orbitals, and then in each other functional from the last one's. That aims at the state which grows out of the ground state, though where the hole pulls an empty level down, electrons can drift into it. HSE06 took one point of that mesh, plus r²SCAN's change from there to the whole mesh. Charges are Bader's, from critic2, and count the hole's own. They're only a rough guide to a shift, since a hole makes its atom's basin swell, and the border between two atoms of one element moves easily. So a species' gain of Bader electrons overstates what the hole draws from the slab, most of all where its atom is bonded to the surface. A bond here is a distance within about 0.4 Å of the sum of two covalent radii.", "scale": "The calculation gives only differences, so each functional is made to match one measured line of each element, which no shift depends on: Ti 2p3/2 at 453.8 eV from the Fermi level in titanium (as given by the X-Ray Data Booklet), with HSE06 made to match r²SCAN on TiCl4 gas instead; Cl 2p3/2 at 207.39 eV in HCl gas (as given by Beach, 1985); O 1s at 539.9 eV in H2O gas (as given by Ozaki et al., 2016). ", "known_errors": "Our lab check was on OH, water and small molecules on oxides, half of them on TiO₂. r²SCAN missed 14 measured shifts between two lines of one element in one sample by 0.30 eV on average, or 11% of their mean size (HSE06 by 0.31 eV and PBEsol by 0.29 eV), and by 1.1 at most, and had the right sign in 14 of the 14 of 0.2 eV or more. It missed 4 distances between lines of unlike elements by 0.34 eV on average, or 0.16% (HSE06 by 0.26 eV and PBEsol by 0.53 eV), and by 0.5 at most. That met our own marks. It had no case like this one, with such a species on this sort of substrate, so these values' errors may be larger. A transition metal's own line in a compound is less sure: r²SCAN missed 6 measured shifts of Ti, Cr, Fe and Co between gases by 0.45 eV on average, or 18% (HSE06 by 0.30 eV). The scale of Ti is set in a metallic crystal, and carries over to other materials less well. On such scales r²SCAN's binding energies of gases were off from measurements by -0.1 to +0.1 eV for Sn, -1.2 to -0.3 eV for Ti, -1.1 to -0.3 eV for Cr, +0.3 to +0.4 eV for Fe and +0.2 to +0.9 eV for Co (at most 0.3%), and no other element was tested. A distance between such a line and another element's has that error too, and shifts between like compounds should be surer. On the molecules by which we chose the PAW files, r²SCAN's shifts differed on average from those of all-electron PySCF, whose whole core relaxes, by 0.09 eV for Ti (3%; 3 molecules; 0.10 eV in the final-state part alone), 0.09 eV for Cl (3%; 7 molecules; 0.03 eV in the final-state part alone) and 0.03 eV for O (2%; 8 molecules; 0.05 eV in the final-state part alone). In tests on a few insulators and semiconductors, a line moved by 0.03 eV on average and 0.16 at most with the holes twice as far apart, at the same coverage (21 holes, in PBEsol); by 0.03 eV on average and 0.10 at most with a thicker slab (9 holes, in PBEsol); by 0.01 eV on average and 0.08 at most with a finer k-mesh (15 holes, in PBEsol); by 0.03 eV on average and 0.13 at most with a cutoff of 600 eV and exact projectors (9 holes, in r²SCAN). Between our thin slabs of one compound, the distance of the substrate's own lines from each other varies by up to about 0.4 eV (0.7 in SrTiO₃). No shift of a surface species from a free molecule was checked against measurements, and such a one also has the error of the face's vacuum level. The lines are for this coverage, and include the field of the species in the other cells. In three PBEsol tests outside metals, a quarter of the coverage moved a line by 0.14 to 0.37 eV, or 14 to 27% of the species' change to the vacuum level. A line also depends on its structure: bonds 0.02 Å shorter moved one molecule's Hf 4f by 0.22 eV.", "doubts_on_the_structure": ["Each line's atom is described by its bonds in the structure that was used."], "not_calculated": "The lines of 1 further sort of atom in or beside the species.", "substrate": {"about": "Its own lines are of a hole on one atom near the clean slab's middle, which is only 5 Å under its outermost atoms, moved by their initial-state shifts to the mean of that element's atoms there.", "binding_energy_eV": {"Ti 2p3/2": {"r²SCAN": 463.5, "HSE06": 463.84, "PBEsol": 463.03}, "O 1s": {"r²SCAN": 535.65, "HSE06": 535.76, "PBEsol": 535.69}}, "standard_deviation_of_those_atoms'_levels_in_r²SCAN_eV": {"Ti": 0.06, "O": 0.12}, "electronic_permittivity_in_the_slab's_middle_in_r²SCAN": 5.7, "change_of_the_vacuum_level_from_the_clean_face's_in_r²SCAN_eV": 0.45}, "lines": [{"line": "Ti 2p3/2", "atom": "Ti1", "which_is": "Ti in Cl3Ti, bonded to 3 Cl, and to 2 O of the surface", "atoms_like_it_with_itself": 1, "bond_lengths_ang": {"Cl": [2.2, 2.25, 2.46], "surface O": [1.79, 1.93]}, "height_over_the_clean_face's_outermost_heavy_atom_ang": 0.9, "binding_energy_eV": {"r²SCAN": 463.07, "HSE06": 463.19, "PBEsol": 462.65}, "shifts": [{"from": "the substrate's own line", "eV": {"r²SCAN": -0.43, "HSE06": -0.65, "PBEsol": -0.39}, "initial-state_part_in_r²SCAN_eV": -0.68, "final-state_part_in_r²SCAN_eV": 0.25}, {"from": "free TiCl4's Ti bonded to 4 Cl", "eV": {"r²SCAN": -1.89, "HSE06": -1.76, "PBEsol": -1.9}, "initial-state_part_in_r²SCAN_eV": -0.62, "final-state_part_in_r²SCAN_eV": -1.27}], "in_r²SCAN": {"bader_charge_without_and_with_the_hole_e": [2.11, 1.88], "species'_gain_of_bader_electrons_with_the_hole": 0.59, "correction_for_the_hole's_images_already_included_eV": 2.68}}, {"line": "Cl 2p3/2", "atom": "Cl2", "which_is": "Cl in Cl3Ti, bonded to Ti, and to Ti of the surface", "atoms_like_it_with_itself": 1, "bond_lengths_ang": {"Ti": [2.46], "surface Ti": [2.45]}, "height_over_the_clean_face's_outermost_heavy_atom_ang": 0.9, "binding_energy_eV": {"r²SCAN": 203.98, "HSE06": 204.1, "PBEsol": 203.95}, "shifts": [{"from": "free TiCl4's Cl bonded to Ti", "eV": {"r²SCAN": -2.05, "HSE06": -1.96, "PBEsol": -2.08}, "initial-state_part_in_r²SCAN_eV": -0.73, "final-state_part_in_r²SCAN_eV": -1.32}], "in_r²SCAN": {"bader_charge_without_and_with_the_hole_e": [-0.62, 0.04], "species'_gain_of_bader_electrons_with_the_hole": 0.28, "correction_for_the_hole's_images_already_included_eV": 2.63}}, {"line": "Cl 2p3/2", "atom": "Cl3", "which_is": "Cl in Cl3Ti, bonded to Ti", "atoms_like_it_with_itself": 2, "bond_lengths_ang": {"Ti": [2.2]}, "height_over_the_clean_face's_outermost_heavy_atom_ang": 2.1, "binding_energy_eV": {"r²SCAN": 203.92, "HSE06": 204.0, "PBEsol": 203.9}, "shifts": [{"from": "free TiCl4's Cl bonded to Ti", "eV": {"r²SCAN": -2.11, "HSE06": -2.06, "PBEsol": -2.13}, "initial-state_part_in_r²SCAN_eV": -0.93, "final-state_part_in_r²SCAN_eV": -1.18}], "in_r²SCAN": {"bader_charge_without_and_with_the_hole_e": [-0.52, 0.12], "species'_gain_of_bader_electrons_with_the_hole": 0.27, "correction_for_the_hole's_images_already_included_eV": 2.83}}, {"line": "Ti 2p3/2", "atom": "Ti4", "which_is": "surface Ti bonded to 5 O, and to Cl of the species", "atoms_like_it_with_itself": 1, "bond_lengths_ang": {"O": [1.81, 1.92, 1.92, 2.03, 2.06], "species Cl": [2.45]}, "height_over_the_clean_face's_outermost_heavy_atom_ang": -1.5, "doubt": "Its energy was slow to settle, probably as electrons drifted into a level that the hole pulls down. So every functional's value may include some or all of that transfer, and a measured line may be split, or lie higher. ", "binding_energy_eV": {"r²SCAN": 463.53, "HSE06": 463.84, "PBEsol": 463.05}, "shifts": [{"from": "the substrate's own line", "eV": {"r²SCAN": 0.03, "HSE06": 0.0, "PBEsol": 0.02}, "initial-state_part_in_r²SCAN_eV": 0.04, "final-state_part_in_r²SCAN_eV": -0.01}], "in_r²SCAN": {"bader_charge_without_and_with_the_hole_e": [2.31, 2.08], "correction_for_the_hole's_images_already_included_eV": 2.4}}, {"line": "O 1s", "atom": "O5", "which_is": "surface O bonded to 2 Ti, and to Ti of the species", "atoms_like_it_with_itself": 1, "bond_lengths_ang": {"Ti": [1.92, 2.06], "species Ti": [1.93]}, "height_over_the_clean_face's_outermost_heavy_atom_ang": -1.0, "binding_energy_eV": {"r²SCAN": 535.93, "HSE06": 536.02, "PBEsol": 535.96}, "shifts": [{"from": "the substrate's own line", "eV": {"r²SCAN": 0.27, "HSE06": 0.26, "PBEsol": 0.27}, "initial-state_part_in_r²SCAN_eV": 0.13, "final-state_part_in_r²SCAN_eV": 0.14}], "in_r²SCAN": {"bader_charge_without_and_with_the_hole_e": [-1.17, -0.76], "correction_for_the_hole's_images_already_included_eV": 2.5}}, {"line": "O 1s", "atom": "O6", "which_is": "surface O bonded to Ti, and to Ti of the species", "atoms_like_it_with_itself": 1, "bond_lengths_ang": {"Ti": [1.86], "species Ti": [1.79]}, "height_over_the_clean_face's_outermost_heavy_atom_ang": 0.4, "binding_energy_eV": {"r²SCAN": 535.65, "HSE06": 535.72, "PBEsol": 535.73}, "shifts": [{"from": "the substrate's own line", "eV": {"r²SCAN": -0.01, "HSE06": -0.03, "PBEsol": 0.04}, "initial-state_part_in_r²SCAN_eV": -0.17, "final-state_part_in_r²SCAN_eV": 0.16}], "in_r²SCAN": {"bader_charge_without_and_with_the_hole_e": [-1.04, -0.69], "correction_for_the_hole's_images_already_included_eV": 2.58}}, {"line": "O 1s", "atom": "O7", "which_is": "surface O bonded to H and 2 Ti", "atoms_like_it_with_itself": 1, "bond_lengths_ang": {"H": [0.97], "Ti": [1.93, 2.21]}, "height_over_the_clean_face's_outermost_heavy_atom_ang": -1.1, "binding_energy_eV": {"r²SCAN": 536.97, "HSE06": 537.05, "PBEsol": 536.89}, "shifts": [{"from": "the substrate's own line", "eV": {"r²SCAN": 1.31, "HSE06": 1.3, "PBEsol": 1.2}, "initial-state_part_in_r²SCAN_eV": 0.18, "final-state_part_in_r²SCAN_eV": 1.13}], "in_r²SCAN": {"bader_charge_without_and_with_the_hole_e": [-1.29, -0.83], "correction_for_the_hole's_images_already_included_eV": 2.43}}], "agreement_of_the_functionals": {"shifts_whose_sign_they_agree_on": 6, "shifts_whose_sign_they_disagree_on": 0, "other_shifts_within_0.1_eV_of_zero_in_one_or_more": 2, "their_mean_span": "0.10 eV, or 10% of the shifts' mean size"}, "clean_face's_top_atoms'_binding_energies_in_r²SCAN_eV": ["O bonded to H and Ti, 0.1 Å deep: 536.17", "O bonded to H and Ti, 0.1 Å deep: 536.97", "Ti bonded to 5 O, 1.7 Å deep: 463.21", "O bonded to 2 Ti, 0.9 Å deep: 535.73", "O bonded to 3 Ti, 1.9 Å deep: 535.79", "O bonded to 3 Ti, 3.5 Å deep: 535.63"], "structure": {"about": "In Å, with z along the outward normal. The atoms with lines are numbered, and the rest of the species and the slab's nearest atoms follow.", "cell_ang": [[11.325, 0.0, 0.0], [0.0, 11.325, 0.0], [0.0, 0.0, 24.0]], "atoms": ["Ti1 0.00 0.00 0.00", "Cl2 0.25 2.44 -0.05", "Cl3 -1.84 0.09 1.19", "Ti4 -0.12 2.32 -2.47", "O5 -0.12 0.34 -1.90", "O6 -0.05 -1.70 -0.57", "O7 -0.14 -3.68 -2.02", "Cl 1.93 -0.19 1.15", "H -0.12 -3.55 -1.06", "O -0.19 4.12 -2.24", "Ti -0.13 -1.51 -2.41", "O -1.98 2.13 -2.93", "O 1.73 2.17 -2.94", "Ti -0.14 -5.47 -2.74", "O -0.13 2.16 -4.49", "H 3.15 -1.80 -0.14", "O -2.09 -5.42 -2.94", "O -1.99 -1.48 -2.90", "O 1.78 -5.48 -2.96", "O 1.75 -1.50 -2.90", "Ti 1.71 2.12 -4.91", "O -0.15 -5.38 -4.57", "Ti -1.97 2.13 -4.91", "O -0.13 -1.77 -4.47", "O 3.59 -2.20 -0.91", "O 3.61 0.48 -1.90"]}, "run_times": ["the ground state of a slab in VASP, in PBEsol and then r²SCAN, with its answer to a field (129 atoms): 1,630 s on 16 vCPUs (AMD EPYC).", "the ground state of a slab in VASP, in PBEsol and then r²SCAN and then HSE06 (129 atoms): 3,407 s on 16 vCPUs (Intel Xeon).", "a core hole of a slab in VASP, in PBEsol and then r²SCAN, 7 runs (129 atoms): 676 to 1,002 s each on 16 vCPUs (AMD EPYC, Intel Xeon).", "a core hole of a slab in VASP, in PBEsol and then r²SCAN and then HSE06, 7 runs (129 atoms): 1,787 to 2,857 s each on 16 vCPUs (AMD EPYC, Intel Xeon)."]}